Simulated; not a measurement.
{"formula": "TiVSi2As2", "space_group": "P4mm", "property": "relaxed structure and formation energy", "method": {"name": "r²SCAN", "program": "dft", "known_error": "On compounds other than oxides and halides in our tests, it missed measured formation enthalpies by 0.06 eV per atom and volumes by 1.6% on average. Its competing phases and elements may have used any of our builds. Put on one zero, their energies agreed within 0.13 meV per atom in nine of ten, but about one magnetic run in fifty ended in another state."}, "notes": ["A learned potential took the relaxation's first steps, and DFT finished it. No distortion of lower symmetry was looked for, except any that an order of spins or orbitals brings, so the crystal may be unstable against one.", "The hull is built from a list of measured and predicted phases of these elements, in the same method. Most of those were relaxed by a learned potential and then loosely by DFT, which in a few left the potential's cell as it was.", "In our tests the cohesive energies of 22 transition metals missed by 0.4 eV per atom on average, and a compound carries its elements' errors in proportion.", "The states at the Fermi level are averaged over about 0.1 eV.", "A label such as As1 counts that element's sites, in the structure's order.", "Our list of phases has no other structure of this formula, so none was compared."], "values": {"formation_energy_eV_per_atom": -0.55, "energy_above_hull_meV_per_atom": 59, "cohesive_energy_eV_per_atom": 4.62, "band_gap_eV": 0.0, "states_at_fermi_level_per_eV_per_atom": 0.38, "unenhanced_sommerfeld_coefficient_mJ_per_K2_per_mol_of_atoms": 0.89, "density_g_per_cm3": 5.64, "volume_Å3_per_atom": 14.96, "magnetic_order": "none", "dimensions_of_bonding": 3, "is_polar": true, "nearest_neighbours_Å": {"Si–Si": 2.42, "V–Si": 2.56, "V–As": 2.61, "Ti–As": 2.63}, "neighbours": {"Ti": "5 As (4 at 2.63 and 1 at 2.75 Å), 4 Si at 2.65 Å and 4 Ti at 3.42 Å", "V": "4 Si at 2.56 Å and 5 As (4 at 2.61 and 1 at 2.71 Å)", "Si": "4 Si at 2.42 Å, 2 V at 2.56 Å and 2 Ti at 2.65 Å", "As1": "4 V at 2.61 Å, 1 Ti at 2.75 Å and 4 As at 2.98 Å", "As2": "4 Ti at 2.63 Å, 1 V at 2.71 Å and 4 As at 2.98 Å"}, "shortest_distances_of_other_pairs_Å": {"V–V": 3.42}, "lowest_mixture_of_other_formulas": [{"formula": "TiAs", "space_group": "P6_3/mmc", "share_of_atoms": 0.333, "formation_energy_eV_per_atom": -1.06, "structure_is_from": "the Materials Project"}, {"formula": "VSi2", "space_group": "P6_222", "share_of_atoms": 0.333, "formation_energy_eV_per_atom": -0.464, "structure_is_from": "the Materials Project"}, {"formula": "SiAs", "space_group": "Cmc2_1", "share_of_atoms": 0.222, "formation_energy_eV_per_atom": -0.124, "structure_is_by_analogy": true}, {"formula": "VAs", "space_group": "Cmcm", "share_of_atoms": 0.111, "formation_energy_eV_per_atom": -0.658, "structure_is_from": "the Materials Project"}], "energy_above_that_mixture_meV_per_atom": 59}, "structure": {"cell": {"a": 3.424, "c": 7.658}, "sites": [["Ti", "1a", 0, 0, 0], ["V", "1b", 0.5, 0.5, 0.487], ["Si", "2c", 0.5, 0, 0.735], ["As", "1a", 0, 0, 0.3594], ["As", "1b", 0.5, 0.5, 0.1326]], "relaxed_in": "r²SCAN", "before_relaxation": {"source": "a calculated one from the Open Quantum Materials Database", "space_group": "P4mm", "cell": {"a": 3.435, "c": 7.675}, "sites": [["Ti", "1a", 0, 0, 0], ["V", "1b", 0.5, 0.5, 0.488], ["Si", "2c", 0.5, 0, 0.7359], ["As", "1a", 0, 0, 0.3592], ["As", "1b", 0.5, 0.5, 0.1334]]}}, "notes_on_the_results": {"notes": ["Through its 5 As, Ti shares edges with 4 Ti and 4 V, and corners with 4 Ti (Ti–As–Ti 134°). Through its 5 As, V shares edges with 4 Ti and 4 V, and corners with 4 V (V–As–V 136°). That count leaves out Si.", "The formation energy is relative to ω-Ti (lower in r²SCAN than its usual form), bcc V, diamond Si and black As (not its usual form).", "No lower state came from starting with parallel or opposed spins."]}, "run_times": {"relaxation_and_ground_state": ["The learned potential PET-OMat, first guess at the structure, which DFT may not use (6 atoms): 10 s on 4 vCPUs (AMD EPYC).", "r²SCAN single point, 11 runs: from 6 s (6 atoms, 384 k-points, light settings) to 29 s (12 atoms, 192 k-points, spin-polarised, light settings) on 4 vCPUs (AMD EPYC), summing to 2.9 min.", "r²SCAN relaxation (6 atoms, 432 k-points, 6 steps): 17 s on 4 vCPUs (AMD EPYC).", "r²SCAN relaxation (6 atoms, 968 k-points, 3 steps): 8 s on 16 vCPUs (AMD EPYC).", "r²SCAN single point with band energies (6 atoms, 486 k-points, bands at 234 k-points): 17 s on 4 vCPUs (AMD EPYC).", "Together these used 17 vCPU-minutes."]}}